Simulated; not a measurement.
{"formula": "DyMg", "space_group": "Pm-3m", "property": "optical response and colour of a metal", "method": {"name": "r²SCAN", "program": "our DFT code", "known_error": "In our tests on 21 metals, its reflectance near 633 nm missed the measured one by 4 percentage points in the median, but by 19 to 28 in copper, TiN and AuAl₂, and in an earlier test by 38 in VN."}, "notes": ["The spectrum is that of independent particles, without local fields or spin–orbit coupling. The free electrons' damping isn't calculated, but taken as 0.1 eV. The transitions between bands are smeared by 0.1 eV, and their lifetimes, which would smooth peaks and dips, are left out.", "A reflectance is a flat surface's at normal incidence, and the colour is that of its mirror reflection in daylight. They and ε are means over polarisations. The film is free-standing and has that mean ε, and the sunlight is AM1.5G. The sphere is far smaller than the wavelength, and a value for a range is a mean over photon energy. The dip is the lowest clear local minimum from 390 to 750 nm, and its place is only rough.", "The 4f electrons of Dy are held in the core, so every transition from or to them is missing.", "The lowest plasmon is taken as the first energy at which ε₁ rises through zero with an ε₂ under 2, or under 5 if that zero is sharp. The strongest peak of energy loss can lie far higher. Over 8 eV ε₁ often grazes zero, so the plasmon can be many eV wide, and another zero could have counted. Its energy hasn't been tested against measurement.", "The remaining notes are on the crystal's structure and ground state.", "Dy is calculated as trivalent, with its 4f electrons held in the core, so their moment and levels are left out. Its PAW file is pslibrary's, regenerated with an added f projector that was set by agreement with VASP."], "caution": "The crystal's structure or ground state is in some doubt; see the notes after the results.", "structure": {"cell": {"a": 3.789}, "sites": [["Dy", "1a", 0, 0, 0], ["Mg", "1b", 0.5, 0.5, 0.5]], "relaxed_in": "r²SCAN", "starting_structure": "a measured one from the Crystallography Open Database"}, "values": {"unscreened_plasma_energy_of_free_electrons_eV": 4.0, "lowest_plasmon_eV": 11.82, "interband_onset_eV": null, "reflectance_percent": {"450 nm": 57, "550 nm": 55, "633 nm": 55, "650 nm": 54}, "permittivity_at_633_nm": {"ε1": -1.9, "ε2": 19}, "dip_in_reflectance": {"wavelength_nm": 480, "reflectance_percent": 52}, "interband_ε2": {"0.5 eV": 22, "0.75 eV": 19, "1 eV": 17, "1.25 eV": 23, "1.5 eV": 28, "2 eV": 19, "3 eV": 9.4, "5 eV": 4.4}, "plasmonic_quality_−ε1/ε2_at_633_nm": 0.1, "colour_CIELAB": {"L*": 79, "a*": 3, "b*": -2, "C*": 3}, "sunlight_absorbed_by_an_opaque_piece_percent": 43, "daylight_through_a_10_nm_film_percent": 27, "absorption_of_a_small_sphere_in_water_um2_per_um3": {"400 to 700 nm": 18, "700 to 1350 nm": 5.6}, "mean_interband_ε2_from_800_to_2500_nm": 21}, "ground_state": {"method": "r²SCAN", "program": "our DFT code", "energy_above_hull_meV_per_atom": 0, "magnetic_order_without_4f_moments": "none"}, "notes_on_the_results": {"notes": ["The mean ε₁ first rises through zero at 0.94 eV, but with an ε₂ of 19 that is too damped to count as a plasmon. The lowest zero that is sharp, or has little loss, is the plasmon at 11.82 eV.", "Up to 8 eV, the mean ε₂ of the transitions between bands has local peaks of 27 at 1.5 eV and 6.1 at 5.2 eV. It is already over 1 at 0.3 eV, the lowest energy that is looked at, so no onset is given. A clear window, in which it stays under 1 just above the plasmon, is looked for only where the plasmon lies under 5 eV.", "Between 0.5 and 5 eV, a small sphere of it in water absorbs with its most prominent peak at 4.44 eV, where its cross-section for each volume is 169 μm² per μm³ and ε is −2.7 + 2.6i. The sphere's plasmon needs ε₁ near −3.5 and a small ε₂.", "The remaining notes are on the crystal's structure and ground state.", "Learned potentials relaxed some other structures of this formula and put them higher, and DFT didn't calculate them, so one may still be lower."]}, "run_times": {"this_property": ["Our DFT code, r²SCAN single point with independent-particle optics (2 atoms, 1,024 k-points, 21 empty bands): 15 s on 4 vCPUs (AMD EPYC)."]}}